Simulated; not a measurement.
{"formula": "BaLaMn2Se5", "space_group": "P4/mmm", "property": "electric field gradients and quadrupole couplings", "method": {"name": "r²SCAN+rVV10", "program": "dft", "known_error": "In our tests on 74 crystals, none a known magnet or with a U, 83 quadrupole couplings lay typically 10% from the measured ones, but small ones can be far off, and in four salts with nearly degenerate d orbitals Fe's Mössbauer splittings were mostly 1.6 to 3 times too large."}, "notes": ["The gradients are for atoms at rest. Vzz is the tensor's principal value of largest size. A coupling is the size of eQVzz/h, for the isotope's tabulated quadrupole moment Q (Stone, IAEA, INDC(NDS)-0833, 2021). A site's number counts its element's sites in the structure's order.", "The gradients are those of the magnetic state, whose order, uneven filling of the orbitals or slight distortion can give a site a gradient or an asymmetry that the structure's symmetry forbids. Where it makes a site's atoms differ, the largest is given. An NQR line leaves out the hyperfine field of that order, which would split it.", "The remaining notes are on the crystal's structure and ground state.", "Without a U, r²SCAN+rVV10 can turn an insulating sulfide or selenide with moments into a metal, as r²SCAN did GaV₄S₈ in our tests, though most such metals had no gap in HSE06 either.", "r²SCAN+rVV10 can give a metal moments that are too large, or that the real one lacks, and can choose the wrong order."], "caution": "Some of these results are doubtful; see the notes after them.", "values": {"sites": {"Ba": {"Vzz_1e21_V_per_m2": 5.25, "asymmetry": 0.0, "isotope": "137Ba", "quadrupole_coupling_size_MHz": 30.0, "highest_NQR_line_MHz": 15.0}, "La": {"Vzz_1e21_V_per_m2": -2.3, "asymmetry": 0.0, "isotope": "139La", "quadrupole_coupling_size_MHz": 11.4, "highest_NQR_line_MHz": 2.45}, "Mn": {"Vzz_1e21_V_per_m2": -0.27, "asymmetry": 0.0, "Vzz_axis": "along c (towards a neighbouring Se)", "isotope": "55Mn", "quadrupole_coupling_size_MHz": 2.18, "highest_NQR_line_MHz": 0.653}, "Se1": {"Vzz_1e21_V_per_m2": 5.37, "asymmetry": 0.0}, "Se2": {"Vzz_1e21_V_per_m2": 17.6, "asymmetry": 0.2}}}, "structure": {"cell": {"a": 4.957, "c": 9.583}, "sites": [["Ba", "1a", 0, 0, 0], ["La", "1b", 0, 0, 0.5], ["Mn", "2h", 0.5, 0.5, 0.2562], ["Se", "1c", 0.5, 0.5, 0], ["Se", "4i", 0, 0.5, 0.3045]], "relaxed_in": "r²SCAN+rVV10", "starting_structure": "a calculated one from the Open Quantum Materials Database"}, "ground_state": {"method": "r²SCAN+rVV10", "program": "dft", "energy_above_hull_meV_per_atom": 66, "magnetic_order": "antiferromagnetic"}, "notes_on_the_results": {"notes": ["At Mn, a coarser mesh of k-points changes the gradient by 9%.", "By Löwdin's projections, Mn's d orbitals hold 5.42 electrons, and dxy + dx²−y² − (dxz + dyz)/2 − dz² is −0.08, with z along the axis of Vzz. These counts move charge from anions to cations, so they compare only between sites with like neighbours, and to about 0.03 electron. A positive imbalance makes Vzz more positive, but uneven p orbitals, which aren't counted, often outweigh it.", "At Ba, La, Se1 and Se2, a coarser mesh of k-points may change the gradient by up to a quarter, or by 0.04 × 10²¹ V/m² where it is small.", "The remaining notes are on the crystal's structure and ground state.", "The Mn ions lie on a symmetry axis and, by a rough count from the net moment, may have their d level partly filled, and no run started from a Jahn–Teller distortion that alternates from ion to ion. So r²SCAN+rVV10 could have missed a gap that needs such a distortion, or an order of the orbitals or charges."]}, "run_times": {"this_property": ["r²SCAN+rVV10 single point with electric field gradients, 2 runs (9 atoms, spin-polarised): 49 s (810 k-points) and 95 s (1,690 k-points) on 16 vCPUs (AMD EPYC).", "r²SCAN+rVV10 single point (9 atoms, 392 k-points, spin-polarised): 38 s on 16 vCPUs (AMD EPYC).", "Together these used 49 vCPU-minutes."]}}